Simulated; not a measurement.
{"formula": "AgCoS2", "space_group": "P6_3/mmc", "property": "effective masses", "method": {"name": "r²SCAN without spin–orbit coupling or phonons, as the bare bands' conductivity masses, averaged over each edge's carriers at 300 K", "program": "The DFT code and BoltzTraP2 26.3.1", "known_error": "We have no test on the edges of a gap that may lie between d levels, whose masses depend strongly on the functional."}, "notes": ["A carrier's mass is the harmonic mean over directions.", "The distance to the next band is the least at one k-point, among the states within 0.1 eV of the edge.", "Coordinates of k are in the reciprocal axes of the conventional cell.", "The remaining notes are on the crystal's structure and ground state.", "r²SCAN puts Cu's and Ag's filled d levels too high, so such a compound's gap is typically 0.6 to 1.1 eV too narrow, and can close."], "caution": "Some of these results are doubtful; see the notes after them.", "values": {"electron_mass_mₑ": 0.46, "electron_masses_by_direction_mₑ": {"in the ab plane": 0.51, "along c": 0.4}, "electron_density_of_states_mass_mₑ": 1.6, "effective_density_of_conduction_states_at_300_K_per_cm3": 5e+19, "conduction_bottom_at": "near k = (0.31, 0, 0)", "distance_to_the_next_conduction_band_eV": 0.76, "hole_mass_mₑ": 2.2, "hole_masses_by_direction_mₑ": {"in the ab plane": 3.5, "along c": 1.2}, "hole_density_of_states_mass_mₑ": 5.1, "effective_density_of_valence_states_at_300_K_per_cm3": 2.9e+20, "valence_top_at": "near k = (0.04, 0.02, 0)", "distance_to_the_next_valence_band_eV": 0.0}, "structure": {"cell": {"a": 3.348, "c": 14.136}, "sites": [["Ag", "2c", "1/3", "2/3", 0.25], ["Co", "2a", 0, 0, 0], ["S", "4f", "1/3", "2/3", 0.0813]], "relaxed_in": "r²SCAN", "starting_structure": "a calculated one from the Alexandria database"}, "ground_state": {"method": "r²SCAN", "program": "dft", "energy_above_hull_meV_per_atom": 0, "magnetic_order": "none"}, "notes_on_the_results": {"notes": ["HSE06 puts the valence top at Γ, so the holes' masses may differ from these.", "The gap of these bands, 0.62 eV, is well under HSE06's with spin–orbit coupling, 1.22, but HSE06 can overstate the gaps of such compounds, so either may be the nearer."]}, "run_times": {"this_property": ["r²SCAN single point with band energies, 4 runs (8 atoms, 243 k-points): from 6 s (bands at 1 k-point) to 17 s (bands at 194 k-points) on 4 vCPUs (AMD EPYC), summing to 47 s.", "r²SCAN single point with band energies, 3 runs (8 atoms, 243 k-points): from 9 s (bands at 320 k-points) to 19 s (bands at 242 k-points) on 16 vCPUs, summing to 38 s.", "BoltzTraP2, band interpolation and Boltzmann transport (8 atoms, 6 bands, 589 irreducible k-points): 35 s on 4 vCPUs (Intel Xeon).", "Together these used 16 vCPU-minutes."]}}